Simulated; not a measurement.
{"material": "amorphous Ni₅₇Ta₄₃", "nominal_atomic_percent": {"Ni": 57.0, "Ta": 43.0}, "how_its_cells_were_made": "The learned potential PET-MAD-S 1.6 cooled 6 melts of about 100 atoms (starting temperature 2200 to 2400 K) at 17 to 19 K/ps, with its pressure corrected to DFT's, to 45% of their starting temperature, and then to 300 K in a few ps. VASP, in r²SCAN at one k-point, without spin, then relaxed each glass's atoms and volume at 0 K. So fast a quench leaves more disorder than a real glass has, and the composition may really crystallise or unmix.", "cell": "Number 6 of 6. One cell's values scatter about the glass's.", "atoms_in_the_cell": {"Ni": 58, "Ta": 44}, "structure": {"method": "A learned potential's quench, relaxed in r²SCAN by VASP.", "cubic_cell_side_angstrom": 11.212, "positions_angstrom": {"Ni": [[1.62, 8.92, 5.96], [8.9, 3.55, 2.8], [1.14, 3.56, 11.09], [5.79, 11.08, 7.94], [3.58, 0.61, 8.08], [5.75, 9.87, 10.21], [1.12, 3.55, 8.42], [8.52, 1.16, 2.35], [10.65, 8.64, 9.05], [7.27, 0.01, 0.51], [10.08, 2.41, 7.46], [7.93, 2.45, 9.29], [7.63, 0.18, 9.3], [1.14, 1.26, 8.12], [0.61, 7.01, 7.37], [3.83, 9.51, 8.58], [11.16, 4.02, 4.34], [4.36, 2.32, 3.64], [5.69, 0.17, 3.84], [8.45, 4.78, 10.15], [9.32, 6.92, 10.71], [2.4, 3.73, 4.21], [4.93, 9.27, 3.24], [0.93, 8.87, 2.37], [10.53, 4.94, 7.94], [1.3, 1.8, 3.57], [9.99, 5.64, 3.09], [5.03, 3.46, 0.51], [2.37, 5.55, 8.66], [1.26, 0.12, 1.68], [0.75, 1.1, 10.64], [5.46, 1.2, 5.9], [4.09, 4.37, 7.48], [6.4, 3.48, 6.25], [7.27, 10.19, 2.58], [0.78, 2.53, 6.05], [4.86, 10.87, 1.2], [8.36, 8.35, 1.28], [1.87, 7.84, 9.3], [1.67, 7.27, 0.44], [4.58, 6.26, 9.15], [6.49, 10.08, 5.81], [5.53, 6.18, 2.86], [10.53, 0.17, 6.43], [7.08, 7.9, 3.37], [3.08, 6.16, 4.42], [1.78, 0.23, 5.89], [6.24, 3.96, 2.49], [2.82, 8.74, 4.03], [5.22, 5.94, 0.54], [10.12, 4.61, 0.77], [2.97, 9.44, 1.42], [8.43, 9.95, 7.46], [5.87, 1.61, 1.86], [9.42, 0.87, 11.08], [5.47, 2.33, 8.09], [3.79, 4.5, 2.33], [8.86, 3.57, 5.4]], "Ta": [[0.25, 5.98, 9.94], [3.12, 2.65, 9.46], [3.86, 8.13, 10.6], [10.29, 3.04, 9.91], [9.82, 10.36, 1.75], [5.49, 1.27, 10.41], [1.5, 10.01, 8.1], [10.91, 2.17, 1.61], [6.12, 5.96, 7.1], [2.98, 2.15, 1.22], [1.57, 4.9, 6.27], [6.78, 7.04, 10.18], [7.82, 5.83, 1.47], [4.72, 4.51, 4.85], [6.07, 8.62, 7.94], [9.91, 5.94, 5.73], [5.96, 4.2, 9.62], [8.47, 9.37, 10.27], [10.08, 1.72, 4.47], [10.42, 8.82, 6.37], [7.85, 7.9, 5.88], [3.04, 11.07, 10.57], [10.18, 0.14, 8.86], [8.25, 4.23, 7.65], [3.26, 2.24, 6.19], [7.04, 2.25, 4.1], [3.04, 5.14, 11.05], [7.79, 2.83, 0.66], [4.0, 10.18, 6.04], [8.65, 10.57, 4.6], [5.19, 7.58, 5.02], [5.89, 8.45, 1.22], [0.37, 10.38, 4.13], [7.88, 1.16, 6.84], [3.3, 7.28, 7.03], [3.31, 7.08, 2.17], [9.51, 8.11, 3.7], [7.45, 5.42, 4.4], [1.18, 4.76, 2.2], [10.69, 7.24, 1.39], [3.22, 0.04, 3.37], [8.87, 7.07, 8.29], [0.62, 9.67, 11.05], [0.87, 7.08, 4.3]]}}, "density": {"method": "The volume that VASP's r²SCAN gave after the learned potential's quench.", "known_error": "Against 31 measured amorphous metals it was 3% high on average, and its root-mean-square error in a change was 9%.", "g_per_cm3": 13.4}, "resistivity": {"method": "Calculated by the Kubo–Greenwood formula, in r²SCAN without spin, by our plane-wave PAW DFT code, at 500 eV on a shifted 3×3×3 mesh. The formula's delta function is broadened to a half-width of 0.1 eV at 1/e of its height. The conductivity is averaged over the axes. The structure is VASP's relaxed one, with no thermal motion, so the temperature enters only by the Fermi function. Spin–orbit coupling, localisation beyond the cell, and a real sample's impurities, voids and surfaces are left out.", "known_error": "It narrowly missed our bar on 93 measured amorphous metals with under 40% of Mn, Fe and Co. It was about 10% low on average, and the root-mean-square error of the logarithm was 26% (32% among films), against 53% for one constant. By a split made afterwards, the 71 that are based on transition metals give 21% against 28%, with 83% of clearly different pairs in the right order, where our bar is 85%. All ten that measure over 300 µΩ cm came out at 0.4 to 0.7 of that. Only one of the 93 held nitrogen, and none was a boride or phosphide of an early transition metal.", "cautions": ["Some of these results are doubtful; see the notes after them."], "at_300_k_microohm_cm": 171.0, "at_other_broadenings_microohm_cm": {"0.05 eV": 171.0, "0.2 eV": 169.0, "0.4 eV": 163.0}, "notes_on_the_results": {"cautions": ["In this cell, the program found no broadening at which the conductivity is level at 300 K.", "Among the checked alloys that were calculated at 100 to 200 µΩ cm, one constant did as well as this method (22%), so a small difference from another such alloy may not be real."]}}, "density_of_states": {"method": "Our sums over the same levels, in r²SCAN without spin, by our plane-wave PAW DFT code, each broadened by exp(−x²/s²) with s = 0.15 eV, and counting both spins.", "known_error": "It wasn't checked against measurements. A measured Sommerfeld coefficient is larger than the bare one, by the electrons' coupling to vibrations and spins.", "at_the_fermi_level_per_ev_and_atom": 0.79}, "run_times": ["r²SCAN ground state and Kubo–Greenwood sums in our DFT code (102 atoms): 305 s on 16 vCPUs (AMD EPYC)."]}